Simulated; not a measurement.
{"material": "Pd(111) on ZnTiO₃(0001) (ilmenite structure)", "family": "metal films on oxides and halides", "design": {"metal": "Pd(111)", "substrate": "ZnTiO3(0001)"}, "interface": "Pd(111) on ZnTiO₃(0001) (ilmenite structure)", "metal_structure": "fcc", "model": "A clean film on a clean face, at 0 K. It is strained to a common cell with at least six of its atoms to a layer, and never to a smaller one or a multiple of that, even where the two lattices match, so it usually meets the face at many different sites. The work of adhesion is the work to part them, or twice the metal's surface energy if that is less. The contact angle follows from it by the Young–Dupré equation.", "method": "r²SCAN+rVV10 with PAW at 450 eV, in the DFT code. The learned potential PET-MAD searched for the face's reconstruction and the film's placing, and DFT relaxed the lowest that it found, with the ceramic's lower half held and the film's outer layers rigid. There is no dipole correction. Each material's crystal and surface energy, and an insulator's band edges, were calculated once beforehand, and aren't among this design's timed runs.", "check_against_measurements": {"summary": "The work of adhesion was compared with published wetting, mostly read at second hand (Harding 1970, Ogino 1973, Li 1992, Gladkikh 2015, and others). Nearly all is of liquid drops, whose works were divided by 0.78, the median ratio of the liquids' measured tensions to the calculated surface energies. On 46 pairs, changes were 0.73 J/m² off, against 0.84 for predicting none, but changes of substrate alone were no better than predicting none, and Fe, Co and Ni on silica came out about 1 J/m² too low. So the least change is supported only for a change of metal. A single contact angle, fitted to all pairs, does better, at 0.60. Pairs that reacted in the laboratory were left out, though some are allowed here, such as Ti on MgO. The angle was not scored, and the height and the barrier are unchecked. Three pairs that were found later, on Y₂O₃ and BaTiO₃, were missed by 0.4 to 0.6 J/m², and leave those figures nearly as they are. Only 16 of the listed crystals were compared, so the rest are unchecked, as are films of Sb, Bi and compounds.", "properties": {"work of adhesion": {"bar": "missed, with an error in a change of 0.73 J/m² where at most 0.45 was allowed, and 73% of signs right where 80% were needed", "least_change_taken_as_resolved": "0.8 J/m²"}}, "failed": {"a work of adhesion's change between two substrates": "an error in a change of 0.68 J/m², against a bar of 0.45 and 0.60 for predicting no change"}}, "warnings": ["There is no Hubbard U, and no spin unless the metal is a magnet, so electrons that pass to the oxide's cations are poorly described."], "work_of_adhesion_J_per_m2": 1.25, "work_to_part_J_per_m2": 1.25, "work_to_part_before_sides_relax_J_per_m2": 1.48, "work_to_part_by_PET_MAD_J_per_m2": 0.83, "given_back_as_sides_relax_J_per_m2": {"film": 0.06, "ceramic": 0.17}, "contact_angle_degrees": 110, "metal_surface_energy_J_per_m2": 1.89, "ceramic_surface_energy_mean_of_both_faces_J_per_m2": 0.95, "first_layer_above_highest_ceramic_atom_angstrom": 1.99, "first_layer_to_nearest_ceramic_atom": {"Pd–Zn": {"least_angstrom": 2.45, "mean_angstrom": 2.79, "film_atoms": 13, "film_atoms_near_the_least": 6, "near_means_within_angstrom": 0.35}, "Pd–O": {"least_angstrom": 2.39, "mean_angstrom": 2.82, "film_atoms": 13, "film_atoms_near_the_least": 3, "near_means_within_angstrom": 0.35}, "Pd–Ti": {"least_angstrom": 3.54, "mean_angstrom": 3.89, "film_atoms": 13, "film_atoms_near_the_least": 6, "near_means_within_angstrom": 0.35}}, "in_the_top_angstrom_of_a_cell_of_the_bare_face": "1 Zn and 3 O", "area_angstrom2": 88.7, "film_principal_strains": [0.0199, 0.0199], "angle_as_laid_between_film_shortest_in_plane_bond_and_face_shortest_repeat_degrees": 13.9, "k_mesh": [3, 3, 1], "electron_barrier_with_HSE06_edges_eV": 2.54, "ceramic_HSE06_gap_on_its_mesh_eV": 4.86, "barrier_range_over_the_middle_atoms_eV": 0.18, "barrier_definition": "The bulk's HSE06 conduction edge, lined up on the electrostatic potential at the slab's middle atoms, less the slab's r²SCAN+rVV10 Fermi level. The range is the span of those atoms' line-ups. That span is between single sites of a thin, relaxed slab, and isn't the mean's error. In 173 test designs the innermost atoms alone moved the mean by at most about 0.25 eV.", "bulk_HSE06_and_r2SCAN_edges_seconds_on_16_CPUs": 42, "crystals": ["ZnTiO₃ is indexed in R-3, with a = 5.060 Å, c = 13.821 Å, as DFT relaxed it. It started from the Materials Project's entry mp-14142, which PET-MAD relaxed first."], "structure_relaxed_by_PET_MAD": {"cell_angstrom": [[10.119, 0.0, 0.0], [-5.06, 8.764, 0.0], [0.0, 0.0, 27.395]], "elements": ["Zn", "Zn", "Zn", "Zn", "O", "O", "O", "O", "O", "O", "O", "O", "O", "O", "O", "O", "Ti", "Ti", "Ti", "Ti", "Ti", "Ti", "Ti", "Ti", "O", "O", "O", "O", "O", "O", "O", "O", "O", "O", "O", "O", "Zn", "Zn", "Zn", "Zn", "Zn", "Zn", "Zn", "Zn", "O", "O", "O", "O", "O", "O", "O", "O", "O", "O", "O", "O", "Ti", "Ti", "Ti", "Ti", "Ti", "Ti", "Ti", "Ti", "O", "O", "O", "O", "O", "O", "O", "O", "O", "O", "O", "O", "Zn", "Zn", "Zn", "Zn", "Pd", "Pd", "Pd", "Pd", "Pd", "Pd", "Pd", "Pd", "Pd", "Pd", "Pd", "Pd", "Pd", "Pd", "Pd", "Pd", "Pd", "Pd", "Pd", "Pd", "Pd", "Pd", "Pd", "Pd", "Pd", "Pd", "Pd", "Pd", "Pd", "Pd", "Pd", "Pd", "Pd", "Pd", "Pd", "Pd", "Pd", "Pd", "Pd", "Pd", "Pd", "Pd", "Pd", "Pd", "Pd", "Pd", "Pd", "Pd", "Pd", "Pd", "Pd", "Pd"], "positions_angstrom": [[0.001, 0.003, 5.5], [-2.529, 4.385, 5.5], [5.06, 0.003, 5.5], [2.53, 4.385, 5.5], [0.886, 1.63, 5.746], [-1.644, 6.012, 5.746], [5.946, 1.63, 5.746], [3.416, 6.012, 5.746], [0.681, 4.337, 5.747], [-1.849, 8.719, 5.747], [5.741, 4.337, 5.747], [3.211, 8.719, 5.747], [-1.561, 2.807, 5.749], [-4.091, 7.189, 5.749], [3.498, 2.807, 5.749], [0.969, 7.189, 5.749], [2.531, 1.464, 6.578], [0.001, 5.846, 6.578], [7.59, 1.464, 6.578], [5.06, 5.846, 6.578], [-0.0, 2.924, 7.065], [-2.53, 7.306, 7.065], [5.059, 2.924, 7.065], [2.53, 7.306, 7.065], [1.673, 2.784, 7.934], [-0.857, 7.166, 7.934], [6.732, 2.784, 7.934], [4.202, 7.166, 7.934], [4.108, 1.545, 7.933], [1.578, 5.926, 7.933], [9.168, 1.545, 7.933], [6.638, 5.926, 7.933], [1.817, 0.059, 7.935], [-0.713, 4.441, 7.935], [6.876, 0.059, 7.935], [4.347, 4.441, 7.935], [0.0, 0.0, 8.788], [-2.53, 4.382, 8.788], [5.06, 0.0, 8.788], [2.53, 4.382, 8.788], [2.532, 1.463, 9.529], [-0.005, 5.846, 9.529], [7.59, 1.465, 9.53], [5.06, 5.837, 9.531], [-1.684, 3.068, 10.419], [-4.182, 7.422, 10.388], [3.392, 3.076, 10.364], [0.861, 7.462, 10.357], [0.706, 1.404, 10.365], [-1.815, 5.767, 10.425], [5.778, 1.43, 10.392], [3.226, 5.784, 10.359], [0.929, 4.296, 10.391], [-1.568, 8.668, 10.363], [6.029, 4.304, 10.421], [3.499, 8.67, 10.358], [0.008, 2.896, 11.269], [-2.511, 7.321, 11.269], [5.03, 2.927, 11.273], [2.526, 7.306, 11.234], [5.063, 8.752, 11.7], [7.584, 4.376, 11.732], [0.001, 8.772, 11.704], [2.521, 4.387, 11.703], [-0.908, 4.154, 12.672], [-3.395, 8.61, 12.541], [4.166, 4.257, 12.554], [1.646, 8.606, 12.552], [1.572, 3.019, 12.542], [-0.932, 7.41, 12.553], [6.584, 3.073, 12.667], [4.096, 7.416, 12.55], [-0.7, 1.479, 12.552], [-3.158, 5.891, 12.673], [4.342, 1.514, 12.54], [1.843, 5.895, 12.55], [2.515, 1.456, 13.174], [0.005, 5.794, 13.046], [7.559, 1.469, 13.058], [5.086, 5.875, 13.078], [5.204, 7.866, 15.204], [7.919, 8.554, 15.24], [5.993, 10.614, 15.257], [4.071, 12.637, 15.087], [7.154, 5.876, 15.078], [10.7, 9.24, 15.208], [8.758, 11.242, 15.266], [6.764, 13.294, 15.208], [9.866, 6.614, 15.365], [3.346, 9.893, 15.362], [11.467, 11.924, 15.088], [14.511, 5.124, 15.343], [12.615, 7.21, 15.205], [5.62, 6.301, 17.435], [8.284, 6.975, 17.47], [6.365, 9.017, 17.447], [4.445, 11.082, 17.472], [2.496, 13.061, 17.362], [11.078, 7.685, 17.478], [9.114, 9.658, 17.45], [7.183, 11.717, 17.452], [10.264, 4.961, 17.446], [13.79, 8.308, 17.477], [11.836, 10.381, 17.442], [9.928, 12.354, 17.474], [12.977, 5.643, 17.472], [5.996, 4.742, 19.648], [8.721, 5.416, 19.648], [6.775, 7.439, 19.648], [4.829, 9.461, 19.648], [2.883, 11.483, 19.648], [11.445, 6.09, 19.648], [9.499, 8.113, 19.648], [7.553, 10.135, 19.648], [5.607, 12.158, 19.648], [14.17, 6.765, 19.648], [12.224, 8.787, 19.648], [10.278, 10.809, 19.648], [8.332, 12.832, 19.648], [5.218, 7.888, 21.895], [7.942, 8.562, 21.895], [5.996, 10.585, 21.895], [4.05, 12.607, 21.895], [7.164, 5.866, 21.895], [10.667, 9.236, 21.895], [8.721, 11.259, 21.895], [6.775, 13.281, 21.895], [9.888, 6.54, 21.895], [3.272, 9.91, 21.895], [11.445, 11.933, 21.895], [14.559, 5.192, 21.895], [12.613, 7.214, 21.895]]}, "structure_relaxed_by_DFT": {"cell_angstrom": [[10.119, 0.0, 0.0], [-5.06, 8.764, 0.0], [0.0, 0.0, 27.395]], "elements": ["Zn", "Zn", "Zn", "Zn", "O", "O", "O", "O", "O", "O", "O", "O", "O", "O", "O", "O", "Ti", "Ti", "Ti", "Ti", "Ti", "Ti", "Ti", "Ti", "O", "O", "O", "O", "O", "O", "O", "O", "O", "O", "O", "O", "Zn", "Zn", "Zn", "Zn", "Zn", "Zn", "Zn", "Zn", "O", "O", "O", "O", "O", "O", "O", "O", "O", "O", "O", "O", "Ti", "Ti", "Ti", "Ti", "Ti", "Ti", "Ti", "Ti", "O", "O", "O", "O", "O", "O", "O", "O", "O", "O", "O", "O", "Zn", "Zn", "Zn", "Zn", "Pd", "Pd", "Pd", "Pd", "Pd", "Pd", "Pd", "Pd", "Pd", "Pd", "Pd", "Pd", "Pd", "Pd", "Pd", "Pd", "Pd", "Pd", "Pd", "Pd", "Pd", "Pd", "Pd", "Pd", "Pd", "Pd", "Pd", "Pd", "Pd", "Pd", "Pd", "Pd", "Pd", "Pd", "Pd", "Pd", "Pd", "Pd", "Pd", "Pd", "Pd", "Pd", "Pd", "Pd", "Pd", "Pd", "Pd", "Pd", "Pd", "Pd", "Pd", "Pd"], "positions_angstrom": [[0.001, 0.003, 5.5], [-2.529, 4.385, 5.5], [5.06, 0.003, 5.5], [2.53, 4.385, 5.5], [0.886, 1.63, 5.746], [-1.644, 6.012, 5.746], [5.946, 1.63, 5.746], [3.416, 6.012, 5.746], [0.681, 4.337, 5.747], [-1.849, 8.719, 5.747], [5.741, 4.337, 5.747], [3.211, 8.719, 5.747], [-1.561, 2.807, 5.749], [-4.091, 7.189, 5.749], [3.498, 2.807, 5.749], [0.969, 7.189, 5.749], [2.531, 1.464, 6.578], [0.001, 5.846, 6.578], [7.59, 1.464, 6.578], [5.06, 5.846, 6.578], [-0.0, 2.924, 7.065], [-2.53, 7.306, 7.065], [5.059, 2.924, 7.065], [2.53, 7.306, 7.065], [1.673, 2.784, 7.934], [-0.857, 7.166, 7.934], [6.732, 2.784, 7.934], [4.202, 7.166, 7.934], [4.108, 1.545, 7.933], [1.578, 5.926, 7.933], [9.168, 1.545, 7.933], [6.638, 5.926, 7.933], [1.817, 0.059, 7.935], [-0.713, 4.441, 7.935], [6.876, 0.059, 7.935], [4.347, 4.441, 7.935], [0.0, 0.0, 8.788], [-2.53, 4.382, 8.788], [5.06, 0.0, 8.788], [2.53, 4.382, 8.788], [2.531, 1.461, 9.51], [-0.006, 5.845, 9.513], [7.592, 1.465, 9.514], [5.06, 5.835, 9.515], [-1.684, 3.068, 10.411], [-4.187, 7.422, 10.378], [3.39, 3.075, 10.352], [0.863, 7.46, 10.348], [0.705, 1.402, 10.353], [-1.816, 5.763, 10.412], [5.78, 1.425, 10.38], [3.226, 5.784, 10.347], [0.933, 4.298, 10.384], [-1.567, 8.668, 10.35], [6.033, 4.303, 10.409], [3.498, 8.67, 10.349], [0.014, 2.894, 11.262], [-2.512, 7.322, 11.26], [5.028, 2.924, 11.264], [2.528, 7.305, 11.227], [5.065, 8.756, 11.687], [7.586, 4.376, 11.715], [-0.001, 8.771, 11.689], [2.526, 4.384, 11.691], [-0.904, 4.163, 12.649], [-3.394, 8.612, 12.519], [4.177, 4.258, 12.52], [1.644, 8.604, 12.533], [1.575, 3.016, 12.523], [-0.936, 7.403, 12.52], [6.588, 3.069, 12.643], [4.095, 7.42, 12.532], [-0.702, 1.487, 12.523], [-3.163, 5.892, 12.643], [4.344, 1.513, 12.518], [1.85, 5.895, 12.534], [2.52, 1.454, 13.185], [0.014, 5.806, 13.041], [7.562, 1.463, 13.051], [5.08, 5.878, 13.071], [5.203, 7.874, 15.149], [7.926, 8.554, 15.189], [5.986, 10.611, 15.204], [4.069, 12.632, 15.015], [7.155, 5.884, 15.021], [10.696, 9.24, 15.147], [8.758, 11.254, 15.22], [6.764, 13.294, 15.15], [9.873, 6.609, 15.342], [3.335, 9.893, 15.337], [11.461, 11.929, 15.021], [14.508, 5.139, 15.316], [12.613, 7.211, 15.145], [5.626, 6.311, 17.379], [8.274, 6.979, 17.416], [6.365, 9.024, 17.39], [4.453, 11.094, 17.414], [2.498, 13.062, 17.3], [11.087, 7.696, 17.425], [9.111, 9.656, 17.393], [7.187, 11.718, 17.394], [10.269, 4.952, 17.388], [13.793, 8.301, 17.425], [11.825, 10.385, 17.385], [9.933, 12.35, 17.419], [12.969, 5.647, 17.42], [5.998, 4.743, 19.58], [8.722, 5.417, 19.58], [6.776, 7.439, 19.58], [4.83, 9.462, 19.58], [2.884, 11.484, 19.58], [11.446, 6.091, 19.58], [9.5, 8.113, 19.58], [7.554, 10.136, 19.58], [5.608, 12.158, 19.58], [14.171, 6.765, 19.58], [12.225, 8.788, 19.58], [10.279, 10.81, 19.58], [8.333, 12.832, 19.58], [5.219, 7.889, 21.827], [7.944, 8.563, 21.827], [5.998, 10.585, 21.827], [4.052, 12.608, 21.827], [7.165, 5.866, 21.827], [10.668, 9.237, 21.827], [8.722, 11.259, 21.827], [6.776, 13.282, 21.827], [9.89, 6.54, 21.827], [3.273, 9.911, 21.827], [11.446, 11.933, 21.827], [14.56, 5.192, 21.827], [12.614, 7.215, 21.827]]}, "notes_on_the_results": {"warnings": ["The ceramic's top, from which the height is taken, is at its highest Zn, and 0.40 Å above the bare face's. Of the atoms in its outer 1 Å, 4 of 4 Zn have risen by 0.26 to 0.40 Å and 1 of 12 O has risen by 0.10 Å. The rest have kept their heights within 0.1 Å."]}, "run_times": ["search of a film's placings with PET-MAD (132 atoms): 49 s on 16 vCPUs (Intel Xeon).", "r²SCAN+rVV10 relaxation of a slab, 5 runs (52 to 132 atoms): 29 to 357 s each on 16 vCPUs (AMD EPYC, Intel Xeon).", "r²SCAN+rVV10 levels of a slab (132 atoms): 152 s on 16 vCPUs (AMD EPYC)."]}